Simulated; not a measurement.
{"subject": "A step of wet etching: the Si–N bond of Si(NH₂)₃–NH₂, attacked in water by H₃PO₄, with 3 further water molecules", "context": "The cluster is a free molecule that stands for one site of silicon nitride, with no lattice to hold it. The etchant is met in hot phosphoric acid. Clusters and etchants are crossed systematically, so this needn't be a workable etch, and one step's rate isn't a film's etch rate.", "cluster_smiles": "N[Si:1](N)(N)[NH2:2]", "etchant_smiles": "[OH:3]P(O)(O)=O", "numbered_atoms": "1 is the centre, 2 leaves it, and 3 or an atom like it attacks. Protons on N, O, S and halogens are free to move, so the names are of the starting forms.", "total_charge": 0, "method": {"search": "A learned potential (OrbMol-v2), with a correction for the solvent that we fitted to DFT, searched at random for the complexes, intermediates and saddles, with protons passing directly or by way of the other molecules. It kept only paths on which the named etchant breaks the named bond, though a water may bind the centre too, and which leave the cluster's other bonds whole. So an attack by another of the molecules, on another bond or on a capping group may be faster. Most of that search ran on a quicker network that we taught to copy the potential, which then refined the lowest. All structures are closed shells, so no path by way of radicals, or of the solid's own electrons and holes, was searched.", "structures_and_vibrations": "B3LYP-D4 in PySCF, in a C-PCM continuum of water with SMD's radii (but at least 2 Å for metals), then converged the lowest candidates, followed each saddle downhill to both its ends by relaxations in short steps, and gave the vibrations, by differences of its forces. Its basis is def2-SVP on H to F, and def2-TZVP on heavier atoms without the main groups' f functions, with diffuse functions on N, chalcogens and halogens. Every structure, vibration and energy here is from DFT or beyond. ", "energies": "Final energies are single points by PySCF, in the def2-TZVPD basis with density fitting, in SMD's continuum of water at 25 °C, with SMD18's radii for Br and I and at least 2 Å for each metal. Elements past Kr have def2's scalar-relativistic core potentials, and there is no other relativity, no spin–orbit coupling and no counterpoise correction. The second continuum is C-PCM, with 1.2 times the van der Waals radii (1.32 Å for H, and at least 2.4 Å for metals) and no surface tensions. The values in a vacuum are on the same structures. There most ions with two or more negative charges don't bind their last electrons, which only the basis holds in. CCSD(T) is a composite estimate of its basis limit in a vacuum, with ωB97M-V's solvation energy added: Hartree–Fock in quadruple zeta, MP2's correlation extrapolated from triple and quadruple zeta (both by PySCF), and Psi4's DLPNO-CCSD(T) less its local MP2 in triple zeta, with its normal cut-offs, but for a tight one on pairs and looser ones on triples. The bases are jun-cc-pV(n+d)Z for H, B to F and Al to Cl, cc-pwCVnZ for the d block, and aug-cc-pwCVnZ less its highest diffuse shell for the heavier p block, with core potentials from Cu on. The d block's outer cores and the heavier p block's d shells are correlated, and other cores are frozen. On 14 small reactions of ours, the local approximation was 0.014 eV (0.6% of their mean size) from canonical CCSD(T) on average, and at most 0.04 eV (3%), and bound every complex a little too weakly.", "charges_and_bond_orders": "Charges, Wiberg's bond orders (both in intrinsic atomic orbitals) and frontier levels are ωB97M-V's in SMD. Atoms are numbered by their lines in that point's own structure, and angles are in degrees.", "free_energies": "A free energy adds to each method's energy the zero-point and thermal terms of a rigid rotor and harmonic oscillator, with Grimme's free-rotor entropy for soft modes, at 1 mol/L. Each state is the lowest arrangement that was found for it, with no symmetry number or entropy of conformers, so values are for one bond. Changes of conformer and of hydrogen bonds, the moves of protons away from an intermediate's centre or within the reactants' and products' complexes, and a metal's uptake of water are all taken to be fast.", "barriers_and_rates": "The barrier is the largest rise in free energy along the path, from the separate reactants, their complex, or any intermediate that is reached before that rise's top. B3LYP-D4, with estimated thermal terms, judges which minima off the path are so reached. But where such a minimum seemed deep enough to raise the barrier, and its way in lay within about 30 kJ/mol of that top, ωB97M-V at 25 °C settles it for all methods. Every method's barrier is along the path that is lowest by ωB97M-V, which needn't be its own lowest. Rates are Eyring's, with no tunnelling or recrossing. The continuum is that of pure water at 25 °C at every temperature, which is a rough stand-in for a hot or concentrated bath, and its own entropy is counted in the energy. Bringing molecules together costs a gas's entropy here, so a barrier from the separate reactants probably grows too fast with temperature, by roughly 15 kJ/mol in 100 K, and these rates give no reliable activation energy."}, "known_errors": "These calculations missed their check against measurements, in every method. On 31 measured rates of molecules in water, ωB97M-V's barriers are 13 kJ/mol (17%) off on average, which is over a hundredfold in rate. It orders 49 of 53 clearly different pairs of molecules' rates rightly, but its differences are about as far off as the measured ones are large. Against 19 etch rates of Si, Ge and their compounds, each taken as one site's barrier, it's 27 kJ/mol (30%) off, and orders only 16 of 21 clear pairs rightly, so it doesn't predict selectivities. Its 22 activation energies are 30 kJ/mol (51%) too low on average. No molecule tested an oxidation, fluoride's attack on Si, or any bond of Si or Ge but Si–O, and nothing tested HfO₂, ZrO₂, a low-k film or any III–V compound but AlN. For Si–N bonds, ωB97M-V's barriers are 38 kJ/mol (40%) too low on average against six etch rates of silicon nitride, and they wrongly make it faster than silica in dilute HF. In our own tests, three new searches in place of the one, with an earlier and less thorough way of following them up, moved 102 barriers by 4 kJ/mol (6%) on average, 13 of them by over 10, and by at most 26. Converging and vibrating the structures again in a triple-zeta basis on every atom moved 21 smaller cases' barriers by 1.2 kJ/mol (1.4%) on average, and by at most 4. The forces leave out the grid's response. Adding it, on a finer grid, moved 34 structures' free energies by 0.3 kJ/mol on average (0.4% of a typical barrier), and by at most 3.", "separate_reactants": {"about": "The zero of every level is the cluster alone at 1 mol/L, and the etchant together with its waters at 1 mol/L, each in the continuum.", "cluster": {"centre": "Si2", "centre's_charge": 1.73, "centre's_neighbours": [{"atoms": "Si2–N5", "group": "NH₂, which leaves", "length_ang": 1.724, "bond_order": 0.8, "charge": -1.06, "hydrogen_bonds_accepted": 0}, {"atoms": "Si2–N1", "group": "NH₂", "length_ang": 1.724, "bond_order": 0.8, "charge": -1.06, "hydrogen_bonds_accepted": 0, "angle_from_the_leaving_atom": 103}, {"atoms": "Si2–N3", "group": "NH₂", "length_ang": 1.724, "bond_order": 0.8, "charge": -1.06, "hydrogen_bonds_accepted": 0, "angle_from_the_leaving_atom": 103}, {"atoms": "Si2–N4", "group": "NH₂", "length_ang": 1.724, "bond_order": 0.8, "charge": -1.06, "hydrogen_bonds_accepted": 0, "angle_from_the_leaving_atom": 123}], "highest_filled_eV": -9.204, "lowest_empty_eV": 0.841}, "etchant_with_its_waters": {"molecules": "H₃PO₄ + 3 H₂O", "highest_filled_eV": -11.023, "imaginary_modes_counted_as_real_per_cm": ["14i"]}}, "mechanism": "associative: the centre takes a new group, and the bond breaks afterwards", "lowest_path_found": [{"point": "the reactants' complex", "molecules": "SiH₉N₄⁺ + H₂PO₄⁻ + 3 H₂O", "free_energy_at_25_C_kJ_per_mol": {"ωB97M-V": -12.1, "PBE0-D3(BJ)": -28.3, "r²SCAN-D4": -25.7, "LC-ωPBE-D3(BJ)": -19.2, "CCSD(T)": -6.7, "ωB97M-V in C-PCM": -1.5}, "energy_without_thermal_terms_by_ωB97M-V_kJ_per_mol": -89.3, "centre": "Si2", "centre's_charge": 1.79, "centre's_neighbours": [{"atoms": "Si2–N5", "group": "NH₃, which leaves", "length_ang": 1.824, "bond_order": 0.59, "charge": -0.81, "hydrogen_bonds_accepted": 0}, {"atoms": "Si2–N1", "group": "NH₂", "length_ang": 1.714, "bond_order": 0.82, "charge": -1.01, "hydrogen_bonds_accepted": 1, "angle_from_the_leaving_atom": 111}, {"atoms": "Si2–N3", "group": "NH₂", "length_ang": 1.694, "bond_order": 0.88, "charge": -1.04, "hydrogen_bonds_accepted": 0, "angle_from_the_leaving_atom": 103}, {"atoms": "Si2–N4", "group": "NH₂", "length_ang": 1.718, "bond_order": 0.8, "charge": -1.02, "hydrogen_bonds_accepted": 1, "angle_from_the_leaving_atom": 101}]}, {"point": "saddle 1", "what": "Between the two ends of its descents, Si2–O6 forms and H22 moves from O10 to N4.", "unstable_mode_per_cm": "34i", "that_mode_mostly_changes": ["Si2–O6"], "free_energy_at_25_C_kJ_per_mol": {"ωB97M-V": 2.7, "PBE0-D3(BJ)": -4.7, "r²SCAN-D4": -5.8, "LC-ωPBE-D3(BJ)": -2.1, "CCSD(T)": 8.0, "ωB97M-V in C-PCM": 14.3}, "energy_without_thermal_terms_by_ωB97M-V_kJ_per_mol": -69.4, "centre": "Si2", "centre's_charge": 1.77, "centre's_neighbours": [{"atoms": "Si2–N5", "group": "NH₂, which leaves", "length_ang": 1.69, "bond_order": 0.89, "charge": -1.04, "hydrogen_bonds_accepted": 0}, {"atoms": "Si2–N1", "group": "NH₂", "length_ang": 1.716, "bond_order": 0.81, "charge": -1.01, "hydrogen_bonds_accepted": 1, "angle_from_the_leaving_atom": 127}, {"atoms": "Si2–N3", "group": "NH₃", "length_ang": 1.875, "bond_order": 0.53, "charge": -0.78, "hydrogen_bonds_accepted": 0, "angle_from_the_leaving_atom": 100}, {"atoms": "Si2–N4", "group": "NH₂", "length_ang": 1.719, "bond_order": 0.79, "charge": -1.0, "hydrogen_bonds_accepted": 1, "angle_from_the_leaving_atom": 111}, {"atoms": "Si2–O6", "group": "O(P)", "length_ang": 2.772, "bond_order": 0.08, "charge": -1.05, "hydrogen_bonds_accepted": 1, "angle_from_the_leaving_atom": 78}], "other_imaginary_modes_counted_as_real_per_cm": ["8i"]}, {"point": "intermediate 1", "what": "an adduct", "molecules": "SiH₁₁PN₄O₄ + 3 H₂O", "free_energy_at_25_C_kJ_per_mol": {"ωB97M-V": -82.9, "PBE0-D3(BJ)": -90.5, "r²SCAN-D4": -93.6, "LC-ωPBE-D3(BJ)": -91.4, "CCSD(T)": -79.1, "ωB97M-V in C-PCM": -74.6}, "energy_without_thermal_terms_by_ωB97M-V_kJ_per_mol": -173.0, "note": "It's the same molecule as intermediate 2, but for its conformer and any protons away from the centre, with a like group named as the one that leaves. So no saddle need be crossed between them.", "centre": "Si2", "centre's_charge": 1.74, "centre's_neighbours": [{"atoms": "Si2–N5", "group": "NH₂, which leaves", "length_ang": 1.707, "bond_order": 0.85, "charge": -1.04, "hydrogen_bonds_accepted": 0}, {"atoms": "Si2–N1", "group": "NH₃", "length_ang": 1.952, "bond_order": 0.46, "charge": -0.77, "hydrogen_bonds_accepted": 0, "angle_from_the_leaving_atom": 91}, {"atoms": "Si2–N3", "group": "NH₂", "length_ang": 1.745, "bond_order": 0.76, "charge": -1.01, "hydrogen_bonds_accepted": 1, "angle_from_the_leaving_atom": 126}, {"atoms": "Si2–N4", "group": "NH₃", "length_ang": 1.961, "bond_order": 0.45, "charge": -0.76, "hydrogen_bonds_accepted": 0, "angle_from_the_leaving_atom": 91}, {"atoms": "Si2–O10", "group": "O(P)", "length_ang": 1.679, "bond_order": 0.62, "charge": -0.99, "hydrogen_bonds_accepted": 0, "angle_from_the_leaving_atom": 117}]}, {"point": "intermediate 2", "what": "an adduct", "molecules": "SiH₁₁PN₄O₄ + 3 H₂O", "free_energy_at_25_C_kJ_per_mol": {"ωB97M-V": -82.3, "PBE0-D3(BJ)": -90.2, "r²SCAN-D4": -93.3, "LC-ωPBE-D3(BJ)": -91.0, "CCSD(T)": -78.6, "ωB97M-V in C-PCM": -73.8}, "energy_without_thermal_terms_by_ωB97M-V_kJ_per_mol": -172.6, "note": "It's the same molecule as intermediate 1, but for its conformer and any protons away from the centre, with a like group named as the one that leaves. So no saddle need be crossed between them.", "centre": "Si2", "centre's_charge": 1.74, "centre's_neighbours": [{"atoms": "Si2–N5", "group": "NH₃, which leaves", "length_ang": 1.952, "bond_order": 0.46, "charge": -0.77, "hydrogen_bonds_accepted": 0}, {"atoms": "Si2–N1", "group": "NH₃", "length_ang": 1.962, "bond_order": 0.45, "charge": -0.76, "hydrogen_bonds_accepted": 0, "angle_from_the_leaving_atom": 177}, {"atoms": "Si2–N3", "group": "NH₂", "length_ang": 1.708, "bond_order": 0.85, "charge": -1.04, "hydrogen_bonds_accepted": 0, "angle_from_the_leaving_atom": 91}, {"atoms": "Si2–N4", "group": "NH₂", "length_ang": 1.744, "bond_order": 0.76, "charge": -1.01, "hydrogen_bonds_accepted": 1, "angle_from_the_leaving_atom": 91}, {"atoms": "Si2–O10", "group": "O(P)", "length_ang": 1.679, "bond_order": 0.63, "charge": -0.99, "hydrogen_bonds_accepted": 0, "angle_from_the_leaving_atom": 90}]}, {"point": "saddle 2", "what": "Between the two ends of its descents, H23 moves from O8 to O13 and H24 moves from O13 to N4.", "unstable_mode_per_cm": "695i", "that_mode_mostly_changes": ["N4–H24", "O13–H24"], "free_energy_at_25_C_kJ_per_mol": {"ωB97M-V": -48.3, "PBE0-D3(BJ)": -66.1, "r²SCAN-D4": -73.8, "LC-ωPBE-D3(BJ)": -63.3, "CCSD(T)": -39.2, "ωB97M-V in C-PCM": -30.3}, "energy_without_thermal_terms_by_ωB97M-V_kJ_per_mol": -133.5, "centre": "Si2", "centre's_charge": 1.75, "centre's_neighbours": [{"atoms": "Si2–N5", "group": "NH₃, which leaves", "length_ang": 1.944, "bond_order": 0.47, "charge": -0.77, "hydrogen_bonds_accepted": 0}, {"atoms": "Si2–N1", "group": "NH₃", "length_ang": 1.966, "bond_order": 0.45, "charge": -0.76, "hydrogen_bonds_accepted": 0, "angle_from_the_leaving_atom": 176}, {"atoms": "Si2–N3", "group": "NH₂", "length_ang": 1.7, "bond_order": 0.88, "charge": -1.03, "hydrogen_bonds_accepted": 0, "angle_from_the_leaving_atom": 92}, {"atoms": "Si2–N4", "group": "NH₂", "length_ang": 1.795, "bond_order": 0.65, "charge": -0.93, "hydrogen_bonds_accepted": 1, "angle_from_the_leaving_atom": 90}, {"atoms": "Si2–O10", "group": "O(P)", "length_ang": 1.657, "bond_order": 0.68, "charge": -1.01, "hydrogen_bonds_accepted": 0, "angle_from_the_leaving_atom": 91}], "other_changing_bonds": [{"atoms": "N4–H24", "length_ang": 1.378, "bond_order": 0.36}, {"atoms": "O8–H23", "length_ang": 1.462, "bond_order": 0.23}, {"atoms": "O13–H23", "length_ang": 1.056, "bond_order": 0.61}, {"atoms": "O13–H24", "length_ang": 1.153, "bond_order": 0.49}]}, {"point": "intermediate 3", "what": "an adduct", "molecules": "SiH₁₁PN₄O₄ + 3 H₂O", "free_energy_at_25_C_kJ_per_mol": {"ωB97M-V": -62.7, "PBE0-D3(BJ)": -73.6, "r²SCAN-D4": -78.7, "LC-ωPBE-D3(BJ)": -74.7, "CCSD(T)": -55.3, "ωB97M-V in C-PCM": -41.8}, "energy_without_thermal_terms_by_ωB97M-V_kJ_per_mol": -160.1, "note": "It's the same molecule as intermediate 5, but for its conformer and any protons away from the centre, with a like group named as the one that leaves. So no saddle need be crossed between them.", "centre": "Si2", "centre's_charge": 1.76, "centre's_neighbours": [{"atoms": "Si2–N5", "group": "NH₃, which leaves", "length_ang": 1.926, "bond_order": 0.49, "charge": -0.78, "hydrogen_bonds_accepted": 0}, {"atoms": "Si2–N1", "group": "NH₃", "length_ang": 1.945, "bond_order": 0.47, "charge": -0.77, "hydrogen_bonds_accepted": 0, "angle_from_the_leaving_atom": 175}, {"atoms": "Si2–N3", "group": "NH₂", "length_ang": 1.69, "bond_order": 0.9, "charge": -1.03, "hydrogen_bonds_accepted": 0, "angle_from_the_leaving_atom": 93}, {"atoms": "Si2–N4", "group": "NH₃", "length_ang": 1.869, "bond_order": 0.54, "charge": -0.79, "hydrogen_bonds_accepted": 0, "angle_from_the_leaving_atom": 89}, {"atoms": "Si2–O10", "group": "O(P)", "length_ang": 1.641, "bond_order": 0.72, "charge": -1.0, "hydrogen_bonds_accepted": 0, "angle_from_the_leaving_atom": 91}]}, {"point": "saddle 3", "what": "Between the two ends of its descents, Si2–O6 forms.", "unstable_mode_per_cm": "181i", "that_mode_mostly_changes": ["Si2–O6"], "free_energy_at_25_C_kJ_per_mol": {"ωB97M-V": -41.7, "PBE0-D3(BJ)": -46.6, "r²SCAN-D4": -51.5, "LC-ωPBE-D3(BJ)": -51.9, "CCSD(T)": -33.3, "ωB97M-V in C-PCM": -22.1}, "energy_without_thermal_terms_by_ωB97M-V_kJ_per_mol": -137.6, "centre": "Si2", "centre's_charge": 1.74, "centre's_neighbours": [{"atoms": "Si2–N5", "group": "NH₃, which leaves", "length_ang": 1.92, "bond_order": 0.5, "charge": -0.76, "hydrogen_bonds_accepted": 0}, {"atoms": "Si2–N1", "group": "NH₃", "length_ang": 1.937, "bond_order": 0.49, "charge": -0.76, "hydrogen_bonds_accepted": 0, "angle_from_the_leaving_atom": 172}, {"atoms": "Si2–N3", "group": "NH₂", "length_ang": 1.716, "bond_order": 0.82, "charge": -1.05, "hydrogen_bonds_accepted": 0, "angle_from_the_leaving_atom": 93}, {"atoms": "Si2–N4", "group": "NH₃", "length_ang": 1.911, "bond_order": 0.51, "charge": -0.76, "hydrogen_bonds_accepted": 0, "angle_from_the_leaving_atom": 89}, {"atoms": "Si2–O6", "group": "O(P)", "length_ang": 2.395, "bond_order": 0.17, "charge": -1.08, "hydrogen_bonds_accepted": 1, "angle_from_the_leaving_atom": 81}, {"atoms": "Si2–O10", "group": "O(P)", "length_ang": 1.701, "bond_order": 0.63, "charge": -1.02, "hydrogen_bonds_accepted": 0, "angle_from_the_leaving_atom": 93}]}, {"point": "intermediate 4", "what": "an adduct", "molecules": "SiH₁₁PN₄O₄ + 3 H₂O", "free_energy_at_25_C_kJ_per_mol": {"ωB97M-V": -76.9, "PBE0-D3(BJ)": -83.4, "r²SCAN-D4": -85.2, "LC-ωPBE-D3(BJ)": -89.9, "CCSD(T)": -72.2, "ωB97M-V in C-PCM": -55.8}, "energy_without_thermal_terms_by_ωB97M-V_kJ_per_mol": -170.8, "centre": "Si2", "centre's_charge": 1.72, "centre's_neighbours": [{"atoms": "Si2–N5", "group": "NH₃, which leaves", "length_ang": 1.949, "bond_order": 0.47, "charge": -0.76, "hydrogen_bonds_accepted": 0}, {"atoms": "Si2–N1", "group": "NH₃", "length_ang": 1.942, "bond_order": 0.47, "charge": -0.76, "hydrogen_bonds_accepted": 0, "angle_from_the_leaving_atom": 87}, {"atoms": "Si2–N3", "group": "NH₂", "length_ang": 1.789, "bond_order": 0.69, "charge": -1.0, "hydrogen_bonds_accepted": 1, "angle_from_the_leaving_atom": 91}, {"atoms": "Si2–N4", "group": "NH₃", "length_ang": 1.957, "bond_order": 0.47, "charge": -0.76, "hydrogen_bonds_accepted": 0, "angle_from_the_leaving_atom": 175}, {"atoms": "Si2–O6", "group": "O(P)", "length_ang": 1.805, "bond_order": 0.52, "charge": -1.04, "hydrogen_bonds_accepted": 0, "angle_from_the_leaving_atom": 89}, {"atoms": "Si2–O10", "group": "O(P)", "length_ang": 1.794, "bond_order": 0.52, "charge": -1.04, "hydrogen_bonds_accepted": 0, "angle_from_the_leaving_atom": 94}]}, {"point": "saddle 4", "what": "Between the two ends of its descents, Si2–N5 breaks.", "unstable_mode_per_cm": "122i", "that_mode_mostly_changes": ["Si2–N5"], "free_energy_at_25_C_kJ_per_mol": {"ωB97M-V": -44.7, "PBE0-D3(BJ)": -49.1, "r²SCAN-D4": -51.4, "LC-ωPBE-D3(BJ)": -51.3, "CCSD(T)": -38.0, "ωB97M-V in C-PCM": -31.9}, "energy_without_thermal_terms_by_ωB97M-V_kJ_per_mol": -123.1, "centre": "Si2", "centre's_charge": 1.77, "centre's_neighbours": [{"atoms": "Si2–N5", "group": "NH₃, which leaves", "length_ang": 2.925, "bond_order": 0.08, "charge": -0.85, "hydrogen_bonds_accepted": 0}, {"atoms": "Si2–N1", "group": "NH₃", "length_ang": 1.859, "bond_order": 0.54, "charge": -0.78, "hydrogen_bonds_accepted": 0, "angle_from_the_leaving_atom": 169}, {"atoms": "Si2–N3", "group": "NH₂", "length_ang": 1.734, "bond_order": 0.79, "charge": -0.99, "hydrogen_bonds_accepted": 1, "angle_from_the_leaving_atom": 78}, {"atoms": "Si2–N4", "group": "NH₃", "length_ang": 1.909, "bond_order": 0.49, "charge": -0.77, "hydrogen_bonds_accepted": 0, "angle_from_the_leaving_atom": 77}, {"atoms": "Si2–O6", "group": "O(P)", "length_ang": 1.725, "bond_order": 0.63, "charge": -1.01, "hydrogen_bonds_accepted": 0, "angle_from_the_leaving_atom": 75}, {"atoms": "Si2–O10", "group": "O(P)", "length_ang": 1.783, "bond_order": 0.55, "charge": -1.03, "hydrogen_bonds_accepted": 0, "angle_from_the_leaving_atom": 95}]}, {"point": "the products' complex", "molecules": "SiH₇PN₃O₄⁻ + NH₄⁺ + 3 H₂O", "free_energy_at_25_C_kJ_per_mol": {"ωB97M-V": -79.8, "PBE0-D3(BJ)": -92.5, "r²SCAN-D4": -95.7, "LC-ωPBE-D3(BJ)": -90.2, "CCSD(T)": -72.4, "ωB97M-V in C-PCM": -66.8}, "energy_without_thermal_terms_by_ωB97M-V_kJ_per_mol": -150.7, "centre": "Si2", "centre's_charge": 1.82, "centre's_neighbours": [{"atoms": "Si2–N5", "group": "NH₄, which leaves", "length_ang": 4.21, "bond_order": 0, "charge": -0.62, "hydrogen_bonds_accepted": 0}, {"atoms": "Si2–N1", "group": "NH₂", "length_ang": 1.681, "bond_order": 0.89, "charge": -1.05, "hydrogen_bonds_accepted": 0}, {"atoms": "Si2–N3", "group": "NH₂", "length_ang": 1.685, "bond_order": 0.88, "charge": -1.05, "hydrogen_bonds_accepted": 0}, {"atoms": "Si2–N4", "group": "NH₃", "length_ang": 1.833, "bond_order": 0.55, "charge": -0.81, "hydrogen_bonds_accepted": 0}, {"atoms": "Si2–O10", "group": "O(P)", "length_ang": 1.628, "bond_order": 0.74, "charge": -1.0, "hydrogen_bonds_accepted": 0}]}], "barrier": {"at_25_C_kJ_per_mol": {"ωB97M-V": 41.2, "PBE0-D3(BJ)": 43.9, "r²SCAN-D4": 42.2, "LC-ωPBE-D3(BJ)": 40.1, "CCSD(T)": 45.8, "ωB97M-V in C-PCM": 52.5}, "range_over_the_methods_kJ_per_mol": 12.4, "that_range_as_percent_of_ωB97M-V's_barrier": 30, "by_ωB97M-V_it_runs": "from intermediate 1 to saddle 3", "its_parts_by_ωB97M-V_kJ_per_mol": {"energy_in_a_vacuum": 110.5, "the_continuum": -75.1, "zero_point_energy": 4.2, "thermal_enthalpy": -1.8, "minus_T_times_entropy": 3.4}, "the_same_rise_by_the_structures'_B3LYP-D4_kJ_per_mol": 50.6}, "rates": [{"celsius": 25, "barrier_by_ωB97M-V_kJ_per_mol": 41.2, "log10_of_the_rate_per_second_with_1_mol_per_L_of_etchant": {"ωB97M-V": 5.6, "PBE0-D3(BJ)": 5.1, "r²SCAN-D4": 5.4, "LC-ωPBE-D3(BJ)": 5.8, "CCSD(T)": 4.8, "ωB97M-V in C-PCM": 3.6}}, {"celsius": 80, "barrier_by_ωB97M-V_kJ_per_mol": 41.7, "log10_of_the_rate_per_second_with_1_mol_per_L_of_etchant": {"ωB97M-V": 6.7, "PBE0-D3(BJ)": 6.3, "r²SCAN-D4": 6.6, "LC-ωPBE-D3(BJ)": 6.9, "CCSD(T)": 6.0, "ωB97M-V in C-PCM": 5.0}}, {"celsius": 160, "barrier_by_ωB97M-V_kJ_per_mol": 42.6, "log10_of_the_rate_per_second_with_1_mol_per_L_of_etchant": {"ωB97M-V": 7.8, "PBE0-D3(BJ)": 7.5, "r²SCAN-D4": 7.7, "LC-ωPBE-D3(BJ)": 8.0, "CCSD(T)": 7.3, "ωB97M-V in C-PCM": 6.5}}], "another_path": {"mechanism": "associative: the centre takes a new group, and the bond breaks afterwards", "points": ["the reactants' complex", "saddle 1", "intermediate 1", "intermediate 2", {"point": "saddle 5", "what": "Between the two ends of its descents, Si2–N5 breaks.", "unstable_mode_per_cm": "92i", "that_mode_mostly_changes": ["Si2–N5"], "free_energy_at_25_C_kJ_per_mol": {"ωB97M-V": -39.7, "PBE0-D3(BJ)": -45.3, "r²SCAN-D4": -48.0, "LC-ωPBE-D3(BJ)": -42.0, "CCSD(T)": -31.3, "ωB97M-V in C-PCM": -32.5}, "energy_without_thermal_terms_by_ωB97M-V_kJ_per_mol": -111.1, "centre": "Si2", "centre's_charge": 1.82, "centre's_neighbours": [{"atoms": "Si2–N5", "group": "NH₃, which leaves", "length_ang": 3.062, "bond_order": 0.06, "charge": -0.87, "hydrogen_bonds_accepted": 0}, {"atoms": "Si2–N1", "group": "NH₃", "length_ang": 1.834, "bond_order": 0.57, "charge": -0.79, "hydrogen_bonds_accepted": 0, "angle_from_the_leaving_atom": 172}, {"atoms": "Si2–N3", "group": "NH₂", "length_ang": 1.688, "bond_order": 0.88, "charge": -1.05, "hydrogen_bonds_accepted": 0, "angle_from_the_leaving_atom": 84}, {"atoms": "Si2–N4", "group": "NH₂", "length_ang": 1.709, "bond_order": 0.82, "charge": -1.02, "hydrogen_bonds_accepted": 1, "angle_from_the_leaving_atom": 75}, {"atoms": "Si2–O10", "group": "O(P)", "length_ang": 1.631, "bond_order": 0.72, "charge": -0.98, "hydrogen_bonds_accepted": 0, "angle_from_the_leaving_atom": 73}]}, "the products' complex"], "barrier_at_25_C_kJ_per_mol": {"ωB97M-V": 43.2, "PBE0-D3(BJ)": 45.2, "r²SCAN-D4": 45.7, "LC-ωPBE-D3(BJ)": 49.3, "CCSD(T)": 47.8, "ωB97M-V in C-PCM": 42.1}}, "a_third_path": {"mechanism": "associative: the centre takes a new group, and the bond breaks afterwards", "points": ["the reactants' complex", {"point": "saddle 6", "what": "Between the two ends of its descents, Si2–O6 forms and H24 moves from O9 to N3.", "unstable_mode_per_cm": "32i", "that_mode_mostly_changes": ["Si2–O6"], "free_energy_at_25_C_kJ_per_mol": {"ωB97M-V": 3.1, "PBE0-D3(BJ)": -4.3, "r²SCAN-D4": -5.5, "LC-ωPBE-D3(BJ)": -1.7, "CCSD(T)": 8.3, "ωB97M-V in C-PCM": 14.6}, "energy_without_thermal_terms_by_ωB97M-V_kJ_per_mol": -69.4, "centre": "Si2", "centre's_charge": 1.77, "centre's_neighbours": [{"atoms": "Si2–N5", "group": "NH₃, which leaves", "length_ang": 1.875, "bond_order": 0.53, "charge": -0.78, "hydrogen_bonds_accepted": 0}, {"atoms": "Si2–N1", "group": "NH₂", "length_ang": 1.69, "bond_order": 0.89, "charge": -1.04, "hydrogen_bonds_accepted": 0, "angle_from_the_leaving_atom": 100}, {"atoms": "Si2–N3", "group": "NH₂", "length_ang": 1.718, "bond_order": 0.79, "charge": -1.0, "hydrogen_bonds_accepted": 1, "angle_from_the_leaving_atom": 106}, {"atoms": "Si2–N4", "group": "NH₂", "length_ang": 1.715, "bond_order": 0.81, "charge": -1.02, "hydrogen_bonds_accepted": 1, "angle_from_the_leaving_atom": 99}, {"atoms": "Si2–O6", "group": "O(P)", "length_ang": 2.791, "bond_order": 0.08, "charge": -1.06, "hydrogen_bonds_accepted": 1, "angle_from_the_leaving_atom": 168}]}, "intermediate 2", "saddle 5", "the products' complex"], "barrier_at_25_C_kJ_per_mol": {"ωB97M-V": 43.2, "PBE0-D3(BJ)": 45.2, "r²SCAN-D4": 45.7, "LC-ωPBE-D3(BJ)": 49.3, "CCSD(T)": 47.8, "ωB97M-V in C-PCM": 42.1}}, "other_minima": [{"point": "intermediate 5", "what": "an adduct", "molecules": "SiH₁₁PN₄O₄ + 3 H₂O", "free_energy_at_25_C_kJ_per_mol": {"ωB97M-V": -63.1, "PBE0-D3(BJ)": -73.9, "r²SCAN-D4": -79.1, "LC-ωPBE-D3(BJ)": -74.8, "CCSD(T)": -56.0, "ωB97M-V in C-PCM": -42.3}, "energy_without_thermal_terms_by_ωB97M-V_kJ_per_mol": -159.6, "note": "It's the same molecule as intermediate 3, but for its conformer and any protons away from the centre, with a like group named as the one that leaves. So no saddle need be crossed between them.", "centre": "Si2", "centre's_charge": 1.77, "centre's_neighbours": [{"atoms": "Si2–N5", "group": "NH₂, which leaves", "length_ang": 1.69, "bond_order": 0.9, "charge": -1.03, "hydrogen_bonds_accepted": 0}, {"atoms": "Si2–N1", "group": "NH₃", "length_ang": 1.869, "bond_order": 0.54, "charge": -0.79, "hydrogen_bonds_accepted": 0, "angle_from_the_leaving_atom": 118}, {"atoms": "Si2–N3", "group": "NH₃", "length_ang": 1.945, "bond_order": 0.47, "charge": -0.77, "hydrogen_bonds_accepted": 0, "angle_from_the_leaving_atom": 92}, {"atoms": "Si2–N4", "group": "NH₃", "length_ang": 1.926, "bond_order": 0.49, "charge": -0.78, "hydrogen_bonds_accepted": 0, "angle_from_the_leaving_atom": 93}, {"atoms": "Si2–O6", "group": "O(P)", "length_ang": 1.641, "bond_order": 0.72, "charge": -1.0, "hydrogen_bonds_accepted": 0, "angle_from_the_leaving_atom": 127}]}], "net_reaction": {"about": "That bond's reaction with the neutral reagent, between separate molecules in the continuum with no explicit water, each at 1 mol/L but for water, which is pure. The form of N[Si](N)(N)OP(=O)(O)O that is used has NH₃(Si) and O(P) in place of the named form's NH₂(Si) and OH(P), since none was found that is clearly lower by ωB97M-V. Against eight measured equilibria, ωB97M-V's net reactions are 28 kJ/mol (109%) too favourable for the four in which HF replaces a borate's OH, and 6 (47%) off on average for the rest.", "smiles": "N[Si](N)(N)N + O=P(O)(O)O >> N + N[Si](N)(N)OP(=O)(O)O", "free_energy_at_25_C_kJ_per_mol": {"ωB97M-V": -85.9, "PBE0-D3(BJ)": -88.6, "r²SCAN-D4": -91.3, "LC-ωPBE-D3(BJ)": -91.4, "CCSD(T)": -85.3, "ωB97M-V in C-PCM": -76.3}, "energy_without_thermal_terms_by_ωB97M-V_kJ_per_mol": -102.6}, "other_saddles_or_held_points": {"about": "These are the structures' own B3LYP-D4 energies, with no thermal terms, above the reactants' complex. None is on the paths above.", "list": [{"between": ["intermediate 5", "an adduct"], "is_a_saddle": true, "energy_kJ_per_mol": -18.3, "changing_bonds_ang": ["Si–O 2.42"]}, {"between": ["the products' complex", "intermediate 3"], "is_a_saddle": true, "energy_kJ_per_mol": 1.4, "changing_bonds_ang": ["Si–N 3.02"]}, {"between": ["intermediate 2", "an adduct"], "is_a_saddle": true, "energy_kJ_per_mol": 6.6, "changing_bonds_ang": ["N–H 1.63", "O–H 1.26", "O–H 1.17", "O–H 1.04"]}, {"between": ["intermediate 2", "an adduct"], "is_a_saddle": true, "energy_kJ_per_mol": 16.0, "changing_bonds_ang": ["O–H 1.14", "O–H 1.30"]}, {"between": ["the reactants' complex", "an adduct"], "is_a_saddle": true, "energy_kJ_per_mol": 42.9, "changing_bonds_ang": ["Si–O 2.28"]}, {"between": ["the reactants' complex", "an adduct"], "is_a_saddle": true, "energy_kJ_per_mol": 43.7, "changing_bonds_ang": ["N–H 1.58", "Si–O 2.26", "O–H 1.04"]}]}, "starts_in_the_search": 8435, "series": ["Si–NH₂, with NH₂ or OH on the centre, in which what changes is the number of OH groups on the centre", "Si–NH₂, with NH₂ or F on the centre, in which what changes is the number of F groups on the centre", "Si–NH₂, with NH₂ or NHSiH₃ on the centre, in which what changes is the number of NHSiH₃ groups on the centre", "Si(NH₂)₃ bound to N, in which what changes is the group that leaves", "Si(NH₂)₃–NH₂ with each etchant"], "structures_ang": {"the separate cluster": ["N -1.198 -1.166 0.421", "Si 0.000 -0.001 -0.001", "N 0.064 1.573 0.702", "N -0.334 0.322 -1.661", "N 1.466 -0.730 0.536", "H -1.166 -1.616 1.333", "H -2.162 -1.032 0.125", "H -0.646 2.262 0.464", "H 0.356 1.682 1.670", "H -0.529 -0.448 -2.296", "H 0.169 1.063 -2.143", "H 2.333 -0.197 0.517", "H 1.647 -1.711 0.332"], "the reactants' complex": ["N -1.927 0.422 1.397", "Si -1.454 -1.025 0.610", "N -2.822 -1.979 0.312", "N -0.023 -1.568 1.390", "N -0.828 -0.685 -1.068", "O 0.281 4.293 -1.103", "P 0.141 2.932 -0.506", "O 1.036 2.853 0.816", "O -1.376 2.794 0.006", "O 0.459 1.730 -1.379", "O 2.670 0.236 -1.278", "O 1.483 -2.185 -1.769", "O 1.985 0.471 1.410", "H -1.403 0.700 2.227", "H 2.030 -1.376 -1.619", "H -3.476 -2.189 1.064", "H -2.810 -2.726 -0.381", "H -0.099 -1.779 2.387", "H 0.504 -2.318 0.938", "H -0.079 -1.358 -1.361", "H -1.566 -0.720 -1.780", "H -2.924 0.577 1.549", "H 1.346 1.925 1.069", "H 1.273 -0.217 1.432", "H -0.372 0.267 -1.152", "H 1.912 0.873 -1.393", "H -1.574 1.928 0.465", "H 1.757 -2.807 -1.078", "H 3.424 0.617 -1.751", "H 2.430 0.317 0.547"], "saddle 1": ["N 0.197 -2.011 0.327", "Si -1.116 -1.021 0.817", "N -2.188 -2.317 1.647", "N -0.644 0.048 2.078", "N -2.269 -0.306 -0.191", "O 0.472 0.546 -0.828", "P 1.402 1.610 -0.299", "O 2.808 0.953 0.102", "O 1.721 2.789 -1.169", "O 0.786 2.152 1.078", "O 0.467 3.416 -3.473", "O -0.670 0.824 -3.301", "O 2.533 -1.186 1.688", "H -0.269 0.668 -2.411", "H 0.658 -1.700 -0.528", "H -2.998 -1.895 2.120", "H -1.675 -2.841 2.368", "H 0.020 -0.321 2.762", "H -1.404 0.521 2.570", "H -3.041 -0.853 -0.567", "H -1.968 0.411 -0.847", "H 0.237 1.425 1.511", "H 2.733 0.146 0.692", "H 1.159 3.497 -4.146", "H 0.051 -3.021 0.297", "H 0.951 3.201 -2.632", "H -2.565 -3.018 0.994", "H -0.347 1.724 -3.521", "H 3.238 -1.841 1.572", "H 1.722 -1.599 1.291"], "intermediate 1": ["N 1.518 1.481 -0.499", "Si 0.821 -0.337 -0.633", "N -0.140 0.119 -2.015", "N 0.043 -2.136 -0.690", "N 2.403 -0.979 -0.669", "O -1.950 -0.187 2.292", "P -0.805 0.687 1.847", "O 0.051 1.303 2.918", "O -1.345 1.889 0.935", "O 0.106 -0.177 0.878", "O -2.710 0.851 -1.105", "O 2.611 1.776 2.205", "O -2.788 -1.642 0.181", "H 2.051 1.611 0.382", "H 0.760 2.171 -0.470", "H 0.154 0.932 -2.554", "H -1.834 0.629 -1.523", "H 0.198 -2.641 -1.569", "H 0.421 -2.727 0.057", "H 2.612 -1.971 -0.733", "H 3.246 -0.413 -0.668", "H 2.131 1.749 -1.275", "H 1.689 1.588 2.527", "H -0.977 -2.093 -0.526", "H -0.413 -0.615 -2.668", "H -1.951 1.576 0.197", "H 3.130 1.002 2.468", "H -2.541 -1.185 1.030", "H -2.980 -0.013 -0.721", "H -3.511 -2.247 0.402"], "intermediate 2": ["N 0.450 -1.833 -1.193", "Si -0.761 -0.779 -0.066", "N -2.121 -1.354 -0.922", "N -0.056 -1.501 1.358", "N -1.894 0.357 1.046", "O 2.099 1.877 -1.068", "P 0.748 1.954 -0.403", "O 0.916 2.007 1.190", "O -0.146 3.098 -0.789", "O 0.000 0.584 -0.683", "O 3.124 -0.584 -0.669", "O -2.790 2.568 -0.660", "O 2.316 -0.108 1.971", "H 0.369 -2.848 -1.077", "H 0.292 -1.639 -2.186", "H -3.079 -1.098 -0.703", "H -2.074 -2.043 -1.667", "H -0.586 -1.455 2.228", "H 0.335 -2.438 1.272", "H -2.619 -0.156 1.557", "H -1.346 0.868 1.745", "H 1.434 -1.574 -1.008", "H 1.518 1.283 1.543", "H 1.492 -0.653 1.844", "H -2.367 1.081 0.472", "H 2.829 0.339 -0.901", "H -1.828 2.798 -0.760", "H -3.066 2.260 -1.536", "H 3.988 -0.705 -1.089", "H 2.824 -0.304 1.154"], "saddle 2": ["N 0.531 -1.922 -1.137", "Si -0.708 -0.804 -0.099", "N -2.057 -1.573 -0.791", "N 0.085 -1.393 1.400", "N -1.840 0.366 0.964", "O 2.037 1.882 -1.232", "P 0.684 1.950 -0.537", "O 0.813 2.045 0.995", "O -0.259 2.994 -1.109", "O -0.002 0.507 -0.824", "O 3.150 -0.437 -0.545", "O -2.840 2.314 -0.960", "O 2.091 0.072 1.862", "H 0.479 -2.929 -0.951", "H 0.373 -1.803 -2.143", "H -3.019 -1.330 -0.573", "H -1.998 -2.318 -1.478", "H -0.499 -1.346 2.239", "H 0.429 -2.355 1.348", "H -2.508 -0.115 1.574", "H -1.265 0.975 1.557", "H 1.504 -1.622 -0.968", "H 1.631 0.975 1.565", "H 1.198 -0.640 1.701", "H -2.375 1.007 0.347", "H 2.816 0.448 -0.883", "H -3.328 3.065 -0.592", "H -1.893 2.626 -1.031", "H 4.085 -0.487 -0.790", "H 2.685 -0.153 1.092"], "intermediate 3": ["N 0.442 -1.816 -1.232", "Si -0.735 -0.701 -0.158", "N -2.119 -1.442 -0.786", "N 0.046 -1.463 1.359", "N -1.766 0.437 1.005", "O 2.129 1.966 -0.937", "P 0.730 2.024 -0.339", "O 0.719 2.009 1.190", "O -0.158 3.101 -0.943", "O 0.049 0.598 -0.784", "O 3.028 -0.532 -0.639", "O -2.768 2.544 -0.736", "O 2.305 0.013 2.038", "H 0.364 -2.829 -1.088", "H 0.269 -1.652 -2.229", "H -3.066 -1.182 -0.525", "H -2.103 -2.169 -1.496", "H -0.575 -1.467 2.177", "H 0.330 -2.441 1.226", "H -2.403 -0.034 1.655", "H -1.121 1.029 1.550", "H 1.430 -1.542 -1.071", "H 1.802 0.840 1.796", "H 0.920 -0.945 1.665", "H -2.324 1.103 0.434", "H 2.761 0.417 -0.824", "H -1.806 2.789 -0.861", "H -3.057 2.216 -1.600", "H 3.892 -0.655 -1.059", "H 2.783 -0.216 1.213"], "saddle 3": ["N 0.442 -0.752 -1.714", "Si -0.591 -0.714 -0.076", "N -1.742 -1.836 -0.674", "N 0.800 -1.811 0.642", "N -1.384 -0.660 1.673", "O 0.874 0.871 0.960", "P -0.021 1.938 0.282", "O -0.819 2.790 1.249", "O 0.692 2.730 -0.797", "O -1.056 0.885 -0.424", "O 3.247 -0.111 0.302", "O -3.141 1.656 1.983", "O 2.536 1.298 -2.079", "H 0.785 -1.682 -1.977", "H -0.161 -0.443 -2.484", "H -2.618 -2.012 -0.189", "H -1.834 -2.038 -1.666", "H 0.756 -2.749 0.227", "H 1.744 -1.429 0.452", "H -2.185 0.000 1.705", "H -1.717 -1.572 2.002", "H 1.259 -0.114 -1.744", "H -2.316 2.144 1.704", "H 0.758 -1.945 1.657", "H -0.723 -0.310 2.375", "H 2.448 0.393 0.610", "H -3.785 1.831 1.281", "H 2.555 1.545 -3.015", "H 3.326 0.187 -0.622", "H 1.872 1.909 -1.645"], "intermediate 4": ["N 0.253 1.579 -0.657", "Si -0.324 -0.189 -0.097", "N 1.222 -0.618 0.694", "N 0.365 -0.855 -1.804", "N -0.967 0.644 1.543", "O -1.920 0.155 -0.868", "P -2.563 -1.287 -0.539", "O -2.838 -2.081 -1.782", "O -3.707 -1.183 0.443", "O -1.200 -1.726 0.200", "O 2.707 0.938 -2.205", "O 3.398 1.043 0.419", "O -2.833 -1.153 2.986", "H 1.046 1.548 -1.319", "H -0.506 2.092 -1.117", "H 2.603 0.440 0.576", "H 1.135 -0.781 1.699", "H 0.472 -1.873 -1.780", "H 1.278 -0.457 -2.069", "H -1.626 1.404 1.347", "H -1.486 -0.022 2.144", "H 0.575 2.163 0.121", "H 4.166 0.536 0.723", "H -0.278 -0.654 -2.575", "H 1.638 -1.473 0.319", "H 3.155 1.553 -2.803", "H -0.223 1.045 2.123", "H -3.446 -0.632 3.525", "H 3.152 1.029 -1.326", "H -3.246 -1.186 2.081"], "saddle 4": ["N -0.762 1.169 0.594", "Si -0.111 -0.285 -0.365", "N 1.233 0.352 -1.256", "N 0.997 -0.847 1.084", "N 1.122 -2.731 -1.390", "O -1.209 -1.552 0.040", "P -2.227 -1.315 -1.215", "O -3.561 -0.818 -0.722", "O -2.246 -2.471 -2.160", "O -1.271 -0.113 -1.708", "O -3.412 0.607 1.558", "O 1.677 1.862 2.060", "O 2.105 2.912 -0.433", "H -1.668 0.966 1.073", "H -0.947 1.956 -0.037", "H 1.741 2.057 -0.791", "H 1.081 0.419 -2.261", "H 1.598 -1.613 0.759", "H 0.446 -1.219 1.865", "H 0.829 -3.607 -0.952", "H 0.636 -2.686 -2.288", "H -0.091 1.517 1.302", "H 1.845 2.429 2.827", "H 1.592 -0.098 1.468", "H 2.144 -0.077 -1.101", "H -3.481 -0.006 2.305", "H 2.117 -2.828 -1.605", "H 1.445 3.583 -0.663", "H -3.551 0.046 0.748", "H 1.927 2.393 1.264"], "the products' complex": ["N 1.730 -0.384 2.507", "Si 1.116 -0.336 0.943", "N 0.955 -1.891 0.312", "N 2.244 0.464 -0.260", "N -2.289 -1.957 -0.929", "O -0.769 2.786 -0.277", "P -1.253 1.369 -0.037", "O -2.565 1.269 0.720", "O -1.231 0.503 -1.305", "O -0.145 0.694 0.973", "O -3.107 -1.169 1.668", "O 0.946 0.111 -2.752", "O 1.825 3.232 0.119", "H -3.085 -2.152 -1.543", "H 1.613 0.383 3.163", "H 0.904 -2.071 -0.688", "H 0.528 -2.638 0.854", "H 2.268 1.502 -0.115", "H 3.206 0.110 -0.207", "H -2.614 -1.889 0.061", "H -1.599 -2.709 -1.022", "H 2.469 -1.026 2.781", "H 0.845 3.123 -0.053", "H 1.913 0.325 -1.246", "H -1.851 -1.016 -1.169", "H -2.468 -1.359 2.371", "H 0.086 0.315 -2.284", "H 1.084 0.843 -3.371", "H -2.904 -0.233 1.378", "H 2.147 3.805 -0.593"], "saddle 5": ["N 0.666 -1.276 -1.295", "Si -0.862 -0.483 -0.663", "N -1.886 -0.486 -2.006", "N -1.291 -1.461 0.670", "N -3.184 0.980 0.696", "O 2.115 1.451 0.213", "P 0.724 1.910 0.593", "O 0.427 1.583 2.122", "O 0.369 3.336 0.344", "O -0.317 0.988 -0.217", "O 2.681 -1.120 0.776", "O 2.327 0.734 -2.421", "O 0.687 -0.985 2.673", "H 0.493 -2.160 -1.786", "H 1.178 -0.639 -1.949", "H -2.881 -0.327 -1.862", "H -1.579 -0.071 -2.886", "H -2.159 -1.171 1.121", "H -1.313 -2.469 0.505", "H -2.732 1.361 1.531", "H -3.175 1.731 0.003", "H 1.359 -1.463 -0.540", "H 0.565 0.619 2.391", "H -0.036 -1.253 2.050", "H -4.164 0.826 0.943", "H 2.627 -0.143 0.598", "H 1.931 1.423 -2.976", "H 2.312 1.105 -1.502", "H 3.616 -1.365 0.711", "H 1.505 -1.175 2.161"], "saddle 6": ["N -2.003 0.665 0.766", "Si -1.541 -0.102 -0.668", "N -0.736 0.993 -1.719", "N -0.897 -1.684 -0.821", "N -3.232 -0.384 -1.427", "O 0.844 -0.147 0.781", "P 2.112 0.494 0.274", "O 2.896 -0.532 -0.677", "O 1.693 1.711 -0.681", "O 3.114 0.999 1.269", "O 2.585 1.435 3.877", "O 0.311 -0.206 3.463", "O 1.328 -1.593 -2.568", "H -1.284 0.903 1.445", "H -2.877 0.418 1.226", "H -1.184 1.902 -1.847", "H -0.449 0.627 -2.628", "H -0.231 -1.936 -0.090", "H -1.546 -2.455 -0.983", "H -3.176 -0.825 -2.355", "H -3.744 0.498 -1.558", "H -3.839 -0.989 -0.855", "H 2.326 -0.948 -1.389", "H 0.799 1.517 -1.104", "H 2.368 2.373 3.981", "H 2.782 1.321 2.910", "H 1.040 0.370 3.776", "H 0.467 -0.231 2.488", "H 1.593 -2.489 -2.823", "H 0.481 -1.704 -2.063"], "intermediate 5": ["N -0.630 1.197 -1.463", "Si 0.069 1.021 0.262", "N 1.836 1.265 -0.511", "N -1.717 0.670 0.892", "N 0.209 2.422 1.196", "O 0.545 -0.491 0.687", "P 0.042 -2.054 0.656", "O -0.156 -2.441 2.113", "O 1.182 -2.794 -0.032", "O -1.253 -2.040 -0.157", "O -1.263 -0.458 3.533", "O -0.674 -1.312 -2.676", "O 2.072 -1.256 -2.020", "H -1.586 1.572 -1.473", "H -0.082 1.823 -2.064", "H 2.051 0.477 -1.153", "H 1.993 2.142 -1.020", "H -2.405 1.418 0.758", "H -1.690 0.436 1.905", "H 1.036 3.012 1.217", "H -0.511 2.748 1.835", "H -0.677 0.271 -1.978", "H -0.940 -1.701 -1.796", "H -2.070 -0.185 0.434", "H 2.551 1.224 0.223", "H -2.046 -0.805 3.986", "H 0.303 -1.390 -2.677", "H 1.829 -1.886 -1.277", "H -0.866 -1.243 3.057", "H 2.846 -1.642 -2.456"]}, "run_times": ["search by a learned potential (OrbMol-v2) plus a model of solvation (30 atoms): 881 s on 32 vCPUs (AMD EPYC).", "convergence of saddles, with the descents to their ends, by B3LYP-D4 in C-PCM water, in PySCF, 13 runs (30 atoms): 359 to 1,164 s each on 16 vCPUs (AMD EPYC, Intel Xeon).", "relaxation of the lowest candidates by B3LYP-D4 in C-PCM water, in PySCF, 7 runs (30 atoms): 330 to 599 s each on 16 vCPUs (AMD EPYC).", "vibrations by B3LYP-D4 in C-PCM water, in PySCF, 13 runs (30 atoms): 478 to 788 s each on 32 vCPUs (AMD EPYC, Intel Xeon).", "def2-TZVPD single points in PySCF, in four functionals in SMD water, and in ωB97M-V also in C-PCM and a vacuum, 15 runs (30 atoms): 565 to 864 s each on 8 vCPUs (AMD EPYC, Intel Xeon).", "search by a learned potential (OrbMol-v2) plus a model of solvation, 3 runs (13 to 17 atoms): 112 to 428 s each on 16 vCPUs (AMD EPYC, Intel Xeon).", "relaxation of the lowest candidates by B3LYP-D4 in C-PCM water, in PySCF, 4 runs (4 to 17 atoms): 19 to 276 s each on 4 vCPUs (AMD EPYC, Intel Xeon).", "vibrations by B3LYP-D4 in C-PCM water, in PySCF, 3 runs (4 to 13 atoms): 12 to 189 s each on 4 vCPUs (AMD EPYC).", "vibrations by B3LYP-D4 in C-PCM water, in PySCF, 2 runs (17 atoms): 212 to 262 s each on 16 vCPUs (AMD EPYC).", "search by a learned potential (OrbMol-v2) plus a model of solvation, 2 runs (4 to 8 atoms): 14 to 161 s each on 4 vCPUs (AMD EPYC).", "relaxation of the lowest candidates by B3LYP-D4 in C-PCM water, in PySCF (17 atoms): 192 s on 8 vCPUs (Intel Xeon).", "def2-TZVPD single points in PySCF, in four functionals in SMD water, and in ωB97M-V also in C-PCM and a vacuum, 5 runs (4 to 17 atoms): 14 to 296 s each on 4 vCPUs (AMD EPYC)."]}